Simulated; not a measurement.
{"material": "amorphous Si₆₂Ge₂₄B₁₄ oxide", "nominal_atomic_percent": {"B": 4.78, "Ge": 8.19, "O": 65.87, "Si": 21.16}, "how_its_cells_were_made": "The learned potential PET-MAD-S 1.6 cooled 6 melts of about 99 atoms (starting temperature 4400 to 4500 K) at 120 K/ps, with its pressure corrected to DFT's, to 45% of their starting temperature, and then to 300 K in a few ps. VASP, in r²SCAN+rVV10 without spin, then relaxed each glass's atoms and volume at 0 K. Springs kept the hot anions from pairing. So fast a quench leaves more disorder than a real glass has, and the composition may really crystallise or unmix.", "cell": "Number 5 of 6. One cell's values scatter about the glass's.", "atoms_in_the_cell": {"B": 6, "Ge": 8, "O": 67, "Si": 21}, "structure": {"method": "A learned potential's quench, last relaxed in r²SCAN+rVV10 by our DFT code.", "cubic_cell_side_angstrom": 11.356, "positions_angstrom": {"B": [[10.96, 6.65, 5.44], [4.78, 7.18, 5.69], [6.68, 6.49, 1.71], [1.2, 2.63, 8.38], [9.68, 0.83, 5.12], [2.21, 9.48, 6.14]], "Ge": [[5.18, 1.89, 11.17], [6.87, 1.66, 8.16], [8.32, 1.88, 0.29], [11.25, 8.93, 7.32], [3.63, 1.03, 8.32], [8.79, 10.64, 7.4], [1.36, 5.05, 3.84], [3.8, 1.02, 2.39]], "O": [[6.83, 1.93, 6.44], [3.31, 7.26, 8.87], [1.02, 10.03, 6.52], [8.65, 0.36, 4.35], [5.06, 3.63, 10.8], [5.7, 8.13, 6.03], [9.82, 5.66, 1.52], [0.9, 1.29, 11.22], [7.91, 6.8, 5.7], [4.85, 6.37, 10.69], [4.21, 0.39, 11.21], [1.93, 10.46, 0.0], [9.88, 8.18, 2.53], [6.09, 7.03, 2.81], [9.91, 3.33, 2.69], [4.0, 1.07, 4.08], [7.66, 0.13, 8.42], [6.82, 1.32, 11.0], [10.6, 1.7, 4.66], [10.09, 9.82, 8.25], [7.08, 5.22, 10.07], [0.1, 2.71, 9.16], [4.96, 9.36, 3.19], [10.94, 3.61, 0.24], [1.16, 3.24, 7.15], [6.54, 11.3, 2.93], [2.33, 2.02, 8.88], [0.53, 6.48, 4.45], [10.7, 7.88, 6.02], [10.22, 5.55, 5.8], [11.21, 10.35, 1.33], [7.73, 7.15, 1.13], [2.6, 8.22, 6.55], [1.08, 8.1, 1.87], [7.36, 9.09, 4.32], [2.35, 0.23, 2.14], [0.95, 3.39, 3.53], [5.48, 3.93, 5.32], [2.47, 4.65, 5.13], [3.32, 10.79, 8.96], [8.51, 1.13, 1.84], [8.54, 5.32, 7.85], [8.36, 3.6, 0.6], [1.71, 5.8, 7.35], [7.08, 2.39, 3.84], [5.22, 1.61, 8.94], [1.95, 5.59, 2.29], [8.08, 4.13, 5.54], [5.59, 10.81, 5.31], [9.68, 1.45, 10.66], [3.03, 10.2, 5.32], [0.17, 1.23, 2.2], [7.93, 9.24, 6.84], [4.13, 7.17, 4.49], [6.07, 4.43, 7.81], [4.79, 2.15, 1.59], [10.26, 7.97, 0.21], [4.58, 6.15, 6.55], [3.85, 1.01, 6.62], [2.34, 6.85, 11.27], [0.8, 7.97, 8.46], [3.99, 8.97, 10.73], [9.73, 0.4, 6.42], [3.63, 3.9, 7.29], [7.81, 2.94, 8.91], [3.64, 7.55, 1.95], [6.2, 5.31, 1.21]], "Si": [[2.19, 7.0, 1.52], [8.68, 5.47, 6.23], [7.72, 1.03, 3.21], [9.33, 7.19, 1.33], [11.1, 2.26, 10.69], [3.63, 7.4, 10.43], [6.17, 10.11, 3.96], [5.77, 5.09, 11.03], [4.7, 7.77, 3.11], [11.03, 8.78, 1.46], [2.19, 4.4, 6.7], [9.77, 4.09, 1.26], [7.42, 4.51, 8.68], [4.94, 4.61, 6.7], [6.87, 3.09, 5.28], [2.12, 7.28, 7.81], [4.08, 0.05, 5.35], [1.0, 0.16, 1.07], [7.28, 8.29, 5.74], [3.32, 10.46, 10.59], [11.1, 2.34, 3.23]]}}, "density": {"method": "The volume that VASP's r²SCAN+rVV10 gave after the learned potential's quench.", "known_error": "It was 4% from the measured density (root mean square) in 45 oxide glasses and dense films.", "g_per_cm3": 2.62}, "thermal_conductivity": {"method": "Calculated by the harmonic theory of Allen and Feldman, in r²SCAN+rVV10 without spin, by our plane-wave PAW DFT code. That relaxed the cell's atoms again at its volume, to 0.003 eV/Å, and found its force constants by perturbation theory, at 500 eV and Γ. They were interpolated to 4×4×4 wavevectors, with the long-ranged forces of the Born charges. A mode's diffusivity sums its couplings to the others by the heat flux, and we gave that sum's delta function a Gaussian's standard deviation of 1.5 meV, which is four spacings of the lower half of the modes. The modes have Bose–Einstein statistics, and the structure is frozen at every temperature. Anharmonicity, the long free paths of sound waves, any electrons' heat and a film's interfaces are left out.", "known_error": "It usually reads low, and it failed its check on films. For about 55 bulk oxide glasses at room temperature, it gave a median 0.8 of the measured value, and 0.65 to 1.1 for eight in ten. About a quarter of those were measured as diffusivities, which we multiplied by our own heat capacities. For 19 oxide and nitride films the median was 0.8 too, but that range was 0.5 to 1.6, and it predicted the changes between one laboratory's films no better than assuming none. In–Zn and In–Ga–Zn oxides read 0.45 to 0.75, and no oxide of Hf or Zr could be checked. Other temperatures are nearly unchecked, and the cold values can be much lower still, as Si₃N₄'s was at 100 K.", "at_300_k_w_per_m_k": 0.694, "along_x_y_and_z_at_300_k_w_per_m_k": [0.637, 0.842, 0.601], "by_temperature_w_per_m_k": {"100 K": 0.377, "150 K": 0.503, "200 K": 0.588, "250 K": 0.648, "300 K": 0.694, "400 K": 0.757, "500 K": 0.798, "600 K": 0.825}}, "dielectric_response": {"method": "Perturbation theory in r²SCAN+rVV10 by our DFT code, on a shifted 2×2×2 mesh, with the ions' part from the harmonic modes at Γ. One soft mode can dominate that part in a cell.", "known_error": "These weren't themselves checked against measurements. In 356 oxide cells both constants were a median 2% above those of a method in VASP, whose static constant erred by about 25% against measured oxides. That one was 1.6 to 1.8 times too high for five of nine films with much La or Zr, and only 0.4 to 0.6 of the four highest measured constants, those of Nb₂O₅, SrTa₂O₆, LaLuO₃ and a bismuth borate.", "electronic_dielectric_constant": 2.32, "static_dielectric_constant": 4.65, "mean_born_charges_e": {"B": 2.28, "Ge": 3.25, "O": -1.61, "Si": 3.25}}, "run_times": ["r²SCAN+rVV10 relaxation, perturbation theory with a field and Allen–Feldman sums in our DFT code (102 atoms): 539 s on 16 vCPUs (AMD EPYC)."]}